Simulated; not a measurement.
{"formula": "CsRbZrO3", "space_group": "C2/c", "property": "electric field gradients and quadrupole couplings", "method": {"name": "r²SCAN", "program": "dft", "known_error": "In our tests on 74 crystals, 83 quadrupole couplings of various elements lay typically 10% from the measured ones, and within 25% four times in five, though small ones can be far off."}, "notes": ["The gradients are for atoms at rest. Vzz is the tensor's principal value of largest size. A coupling is the size of eQVzz/h, for the isotope's tabulated quadrupole moment Q (Stone, IAEA, INDC(NDS)-0833, 2021). A site's number counts its element's sites in the structure's order.", "The remaining notes are on the crystal's structure and ground state.", "The gap in r²SCAN is typically 20 to 30% too narrow, by our tests."], "caution": "Some of these results are doubtful; see the notes after them.", "structure": {"cell": {"a": 6.682, "b": 12.991, "c": 5.969, "beta": 96.25}, "sites": [["Cs", "4e", 0, 0.2511, 0.25], ["Rb", "4e", 0, 0.5865, 0.25], ["Zr", "4e", 0, 0.9506, 0.25], ["O", "4e", 0, 0.802, 0.25], ["O", "8f", 0.1946, 0.0196, 0.4977]], "relaxed_in": "r²SCAN", "starting_structure": "a calculated one from the Alexandria database"}, "values": {"sites": {"Cs": {"Vzz_1e21_V_per_m2": -10.0, "asymmetry": 0.85, "isotope": "133Cs", "quadrupole_coupling_size_MHz": 0.831, "highest_NQR_line_MHz": 0.164}, "Rb": {"Vzz_1e21_V_per_m2": 5.41, "asymmetry": 0.83, "Vzz_axis": "at 54° to its shortest bond (to O)", "isotope": "87Rb", "quadrupole_coupling_size_MHz": 17.4, "highest_NQR_line_MHz": 9.68}, "Zr": {"Vzz_1e21_V_per_m2": -5.42, "asymmetry": 0.18, "isotope": "91Zr", "quadrupole_coupling_size_MHz": 23.1, "highest_NQR_line_MHz": 6.88}, "O1": {"Vzz_1e21_V_per_m2": 2.1, "asymmetry": 0.91, "isotope": "17O", "quadrupole_coupling_size_MHz": 1.3, "highest_NQR_line_MHz": 0.349}, "O2": {"Vzz_1e21_V_per_m2": -1.23, "asymmetry": 0.87, "isotope": "17O", "quadrupole_coupling_size_MHz": 0.761, "highest_NQR_line_MHz": 0.206}}}, "ground_state": {"method": "r²SCAN", "program": "dft", "energy_above_hull_meV_per_atom": 11, "magnetic_order": "none"}, "notes_on_the_results": {"notes": ["Where the asymmetry is near 1, Vzz's sign and axis say little."]}, "run_times": {"this_property": ["r²SCAN single point with electric field gradients (12 atoms, 160 k-points): 31 s on 4 vCPUs (Intel Xeon)."]}}